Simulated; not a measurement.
{"material": "amorphous P₂Si₂O₉ on GaN", "family": "amorphous insulators on GaN and silicon carbide", "design": {"channel": "GaN", "host": "P", "guest": "Si", "share": 0.5, "nitrogen": 0}, "what": "band alignment of amorphous P₂Si₂O₉ on GaN(0001)", "method": "The line-up is the mean of 10 stacks in r²SCAN, and the insulator's edges are the median of 6 vibrating cells in dielectric-dependent PBE0. All were quenched with the learned potential PET-MAD. The channel's edges are HSE06's, with spin–orbit coupling. The code is our DFT code, but for the channel's lattice and spin–orbit shift and the permittivity, which are VASP's. The interfaces are abrupt, with no interlayer. A stack has a gap if r²SCAN gives it over 0.3 eV at its one k-point. The others are averaged in, and the barriers are unsound if they are the majority. The optical permittivity is from r²SCAN in VASP.", "check_against_measurements": {"summary": "Barriers for holes were compared with 18 photoemission values from three groups, mostly of simple oxides on GaN. A change of insulator within one group's values was 0.63 eV off, against 1.03 eV for predicting no change, but among the metal oxides alone it was hardly better than predicting no change. Barriers for electrons failed the same check (1.6 eV off, no better than no change), and oxynitrides, the interface's own dipole and the other properties are unchecked.", "properties": {"barrier for holes": {"bar": "missed, with an error in a change of 0.63 eV, where 0.5 was allowed and predicting no change gives 1.03", "least_change_taken_as_resolved": "0.65 eV"}}, "failed": {"barrier for electrons": "an error in a change of 1.63 eV, against a bar of 0.50 and 1.60 for predicting no change"}}, "known_limit": "Against 12 measured cases on GaN and SiC, ten of this method's conduction edges were within about 0.8 eV, as often high as low. MgO's was about 3 eV too low, and that of an oxide of Al and Ti 1.5 eV too high. So a change in the barrier for electrons between insulators was no better than predicting none.", "caveats": ["By our own rule, a cell is partly crystallised if its cations' strongest Bragg peak is over half a perfect crystal's. Glassy ones have 0.15 to 0.4 of it, and some lie between.", "The hybrid's gaps of these glasses can miss those of real films by about 2 eV either way. Silica's is 9.9 eV against a measured 8.9 (Afanas'ev and Stesmans, 2000), and MgO's barriers on GaN are 2.3 eV for holes and 0.1 for electrons, against a measured 1.2 and 2.8 (Supardan and colleagues, 2019)."], "against_photoemission": "This very pair wasn't compared. In the check's SiO₂ on GaN, the barrier for holes is within 0.1 eV of the median of 2 series of measurements (whose values span 1.2 eV). This design may miss by another amount.", "percent_of_stacks_with_a_gap": 80.0, "channel_gap_ev": 3.154, "values": {"electron_barrier_ev": 4.27, "hole_barrier_ev": 1.776, "insulator_gap_ev": 9.2, "density_g_cm3": 2.057, "optical_permittivity": 2.039}, "standard_errors_of_sampling": {"electron_barrier_ev": 0.208, "hole_barrier_ev": 0.252, "insulator_gap_ev": 0.155, "density_g_cm3": 0.054, "optical_permittivity": 0.03}, "partly_crystallised_but_counted_with_the_rest": {"stacks": "0 of 10", "cells_of_the_glass": "0 of 6"}, "definitions": "The barrier for holes is the channel's valence edge less the insulator's, and that for electrons is the insulator's conduction edge less the channel's. By our own rule, the glass's valence edge passes over one filled level for every 20 anions, which in oxides usually puts it 0.2 to 0.7 eV under the highest, and with nitrogen can put it further. Its conduction edge passes over up to as many empty levels that are spread over fewer than ten atoms.", "run_times": ["r²SCAN and HSE06 on the channel's crystal in our DFT code (4 atoms): 11 s on 16 vCPUs (Intel Xeon).", "melt, quench and vibrations of the glass with PET-MAD, 6 runs (117 atoms): 1,514 to 3,008 s each on 4 vCPUs (AMD EPYC, Intel Xeon).", "r²SCAN relaxation of the glass in our DFT code, 6 runs (117 atoms): 183 to 1,057 s each on 16 vCPUs (AMD EPYC).", "levels of the glass in our DFT code, once with HSE06 and twice with dielectric-dependent PBE0, 6 runs (117 atoms): 254 to 480 s each on 16 vCPUs (AMD EPYC).", "melt and quench of the insulator on the channel with PET-MAD, 10 runs (294 atoms): 775 to 1,729 s each on 16 vCPUs (AMD EPYC, Intel Xeon).", "r²SCAN relaxation of the stack in our DFT code, 10 runs (384 atoms): 437 to 1,149 s each on 16 vCPUs (AMD EPYC, Intel Xeon)."]}